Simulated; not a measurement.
{"formula": "C14H14B2N2NiO8S4", "space_group": "P-1", "property": "Bader charges", "method": {"name": "r²SCAN+rVV10, with Bader's analysis of the density", "program": "our DFT code", "known_error": "In our tests on over 100 crystals, our DFT code's and VASP's mean charges of an element differed by 0.01 e in the median, and by about 0.3 e at most, in perchlorates, where our DFT code's match a calculation with all the electrons."}, "notes": ["Sites are numbered by element in the order of the structure's list, and are given only where an element's atoms differ by 0.05 e or more.", "A Bader charge is not an oxidation state: in a salt it's usually smaller, and in an alloy it also counts how the atoms share the space.", "Our own script averages the atoms' charges, and gives any maximum of the density on a bond between two like atoms of a non-metal or metalloid to those atoms."], "caution": "The crystal's structure or ground state is in some doubt; see the notes after the results.", "values": {"mean_charges_e": {"N": -1.37, "H": 0.33, "Ni": 0.6, "B": 2.32, "C": 0.28, "O": -1.32, "S": -0.14}, "charges_of_unlike_sites_e": {"H1": 0.6, "H2": 0.16, "H3": 0.55, "H4": 0.17, "H5": 0.64, "H6": 0.11, "H7": 0.11, "C1": -0.52, "C2": 0.47, "C3": 0.47, "C4": -0.03, "C5": 0.01, "C6": 0.77, "C7": 0.8, "O1": -1.42, "O2": -1.46, "O3": -1.19, "O4": -1.21}, "mean_basin_volumes_Å3": {"N": 13.1, "H": 4.2, "Ni": 11.5, "B": 2.0, "C": 9.6, "O": 18.2, "S": 23.9}}, "structure": {"cell": {"a": 3.745, "b": 9.997, "c": 13.214, "alpha": 101.02, "beta": 96.79, "gamma": 96.03}, "sites": [["N", "2i", 0.0308, 0.4158, 0.7451], ["H", "2i", 0.1228, 0.8872, 0.674], ["H", "2i", 0.1567, 0.6473, 0.1283], ["H", "2i", 0.151, 0.5076, 0.7942], ["H", "2i", 0.2142, 0.4747, 0.6172], ["H", "2i", 0.2657, 0.3291, 0.3625], ["H", "2i", 0.37, 0.9307, 0.4241], ["H", "2i", 0.43, 0.879, 0.236], ["Ni", "1a", 0, 0, 0], ["B", "2i", 0.0146, 0.7567, 0.5394], ["C", "2i", 0.0754, 0.7324, 0.4216], ["C", "2i", 0.0675, 0.3922, 0.6438], ["C", "2i", 0.144, 0.6775, 0.2109], ["C", "2i", 0.2563, 0.831, 0.3769], ["C", "2i", 0.292, 0.8036, 0.2717], ["C", "2i", 0.358, 0.2546, 0.1716], ["C", "2i", 0.494, 0.2836, 0.073], ["O", "2i", 0.1764, 0.8774, 0.6029], ["O", "2i", 0.2024, 0.3436, 0.4337], ["O", "2i", 0.2906, 0.6122, 0.9211], ["O", "2i", 0.4485, 0.3422, 0.2529], ["S", "2i", 0.0915, 0.1013, 0.1628], ["S", "2i", 0.3436, 0.1647, 0.9603]], "relaxed_in": "r²SCAN+rVV10", "starting_structure": "a measured one from the Crystallography Open Database"}, "ground_state": {"method": "r²SCAN+rVV10", "program": "our DFT code", "energy_above_hull_meV_per_atom": 224, "magnetic_order": "none"}, "notes_on_the_results": {"notes": ["The remaining notes are on the crystal's structure and ground state.", "Its volume ends 6% smaller than in the measured structure from which it began. The calculation leaves out thermal and zero-point expansion.", "In our tests on crystals of molecules, so narrow a gap in r²SCAN+rVV10 was typically 40 to 50% narrower than HSE06's."]}, "run_times": {"this_property": ["Our DFT code, r²SCAN+rVV10 single point with Bader charges (45 atoms, 96 k-points): 39 s on 16 vCPUs (AMD EPYC)."]}}